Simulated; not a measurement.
{"formula": "La3NiCu3", "space_group": "C2/m", "property": "orbital make-up of the electronic states", "method": {"name": "r²SCAN, with Löwdin's projections of the states", "program": "our DFT code", "known_error": "In our tests on 61 crystals, our DFT code and VASP agreed within 0.05 eV on a centre and 1 point on a share nine times in ten, but another choice of orbitals often changes a share by 10 to 60% of itself, and typically moves a centre by 0.1 eV, or by 0.3 for an early metal's d and 0.7 for a metal's p."}, "notes": ["Our DFT code projects the states on free atoms' orbitals, made orthogonal by Löwdin's method, and our own script averages over energy, so counts and shares are approximate.", "A shell's centre is the mean energy of the middle 80% of its filled states, over all its element's atoms, and its marks are the means around their 10% and 90% points. Its count includes its share of the bonds, so a formally empty shell has one too.", "Energies are from the Fermi level, and states are counted down to −12 eV, or −17 for La 5d. A shell may have gaps between its marks, so its centre is a mean and needn't be a level. Weight in a distant band can pull a mark far out, and the centre too.", "Densities of states are of both spins, and are converged to about 5%, except beside narrow peaks and in dips. Those at the Fermi level are averaged over about 0.1 eV, so beside a steep edge they take in its tail.", "The rest of the states lies in shells that aren't named, such as most elements' outer s, or in no orbital, as between the atoms. Most metals' empty p shells aren't projected on, so their neighbours' counts and shares take in part of that weight.", "The d shell of La is wide enough to take in part of the neighbours' states, so its weight in the filled states and at the Fermi level can be too high.", "The f shell of La is empty in the free atom, so its count is mixed in from other states, and its weight in the filled states and at the Fermi level depends much on the projection."], "structure": {"cell": {"a": 10.739, "b": 4.011, "c": 15.708, "beta": 109.81}, "sites": [["La", "4i", 0.0848, 0, 0.404], ["La", "4i", 0.1023, 0, 0.9222], ["La", "4i", 0.2635, 0, 0.2368], ["Ni", "4i", 0.2346, 0, 0.6282], ["Cu", "4i", 0.3878, 0, 0.4429], ["Cu", "4i", 0.3985, 0, 0.9224], ["Cu", "4i", 0.4425, 0, 0.7654]], "relaxed_in": "r²SCAN", "starting_structure": "a calculated one from the Alexandria database"}, "values": {"filled_shells": {"La 5d": {"electrons_per_atom": 2.4, "centre_eV": -1.94, "lower_mark_eV": -4.1, "upper_mark_eV": -0.3}, "La 4f": {"electrons_per_atom": 0.2, "centre_eV": -1.73, "lower_mark_eV": -3.6, "upper_mark_eV": -0.2}, "Ni 3d": {"electrons_per_atom": 8.9, "centre_eV": -1.74, "lower_mark_eV": -3.0, "upper_mark_eV": -1.1}, "Cu 3d": {"electrons_per_atom": 9.7, "centre_eV": -3.24, "lower_mark_eV": -3.7, "upper_mark_eV": -2.5}}, "states_at_the_fermi_level_per_eV_per_atom": 0.59, "mean_states_per_eV_per_atom_in_ranges_from_the_fermi_level": {"−1.5 to 0 eV": 0.73, "−0.3 to 0 eV": 0.64, "0 to 0.3 eV": 0.72, "0 to 1.5 eV": 1.07}, "shares_at_the_fermi_level_percent": {"La 5d": 62, "Ni 3d": 7, "La 4f": 6, "Cu 3d": 5, "the rest": 20}, "states_at_the_fermi_level_per_eV_per_atom_of_its_element": {"La 5d": 0.86, "La 4f": 0.079, "Ni 3d": 0.29, "Cu 3d": 0.069}}, "ground_state": {"method": "r²SCAN", "program": "our DFT code", "energy_above_hull_meV_per_atom": 12, "magnetic_order": "none"}, "notes_on_the_results": {"notes": ["Within 1.5 eV of the Fermi level the density of states, per eV and atom and averaged over about 0.1 eV, is highest (1.75) at the lower end of that range. Within 1.5 eV of the Fermi level it is lowest (0.54) at −0.90 eV."]}, "run_times": {"this_property": ["Our DFT code, r²SCAN single point with density of states (14 atoms, 10×10×10 k-mesh, 18×18×18 k-mesh for the density of states): 6.7 min on 16 vCPUs (AMD EPYC)."]}}